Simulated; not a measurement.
{"formula": "BaZn(CO3)F2", "space_group": "P6_3/m", "property": "point defect", "of": {"defect": "S on F's site"}, "method": {"name": "r²SCAN supercell at one k-point, searched from several starting structures in PBEsol, relaxed in VASP, given its energies by single points in our DFT code, corrected for its size, and set against HSE06's band edges", "program": "VASP 6.6.1 for the supercells' structures, with our DFT code for their energies, our DFT code for the band edges and the permittivity, and pydefect 0.10.1 for the correction", "known_error": "Twenty-four acceptors' levels were 0.26 eV from measured ones on average, and mostly too deep; formation energies were 0.5 eV off for Schottky and Frenkel pairs, nearly all in halides, and a like calculation of neutral oxygen vacancies was 0.8 eV off. All those tests but the oxygen vacancies' had VASP's energies for the supercells, and not our DFT code's. The cells weren't relaxed again in our DFT code, which would usually change the energies only slightly. A capture's relaxation and emission peak are more sensitive to that."}, "notes": ["Charges from +3 to −1 were calculated, in a supercell of 64 atoms whose images lie 9.7 Å apart. There, at one mean-value k-point, away from Γ, VASP relaxed 16 defect structures with PBEsol, and then, with r²SCAN, the best at each charge that the defect held. A relaxation stops, often at its first step in the second functional, once it is predicted to gain under 4 meV more in the first or 8 meV in the second, and that gain is counted. One that runs out of steps may have up to 50 meV left. The size correction (after Kumagai and Oba) uses a static permittivity of 7.8 to 11.6 by axis.", "The remaining notes are on the crystal's structure and ground state.", "The gap in r²SCAN is typically 20 to 30% too narrow, by our tests."], "caution": "Some of these results are doubtful; see the notes after them.", "values": {"host_band_gap_eV": 7.14, "stable_charges": [3, 1, 0, -1], "further_charges_may_be_stable": true, "transition_levels": [{"charges": "+3/+1", "above_valence_band_eV": 1.36, "below_conduction_band_eV": 5.79}, {"charges": "+1/0", "above_valence_band_eV": 2.15, "below_conduction_band_eV": 4.99}, {"charges": "0/-1", "above_valence_band_eV": 2.96, "below_conduction_band_eV": 4.18}], "formation_energy_with_fermi_level_at_valence_band_top_eV": {"+3": null, "+2": -0.33, "+1": null, "0": 2.89, "-1": 5.85}, "formation_energy_with_fermi_level_in_mid_gap_eV": 2.27, "growth_for_these_energies": {"favours_the_defect": "most", "chemical_potentials_from_elements_at_0_K_eV": {"S": -0.33, "F": -3.35}, "in_equilibrium_with": ["elemental C", "solid BaF₂ from the Materials Project", "solid ZnS from the Materials Project", "solid BaCO₃ from the Materials Project", "solid BaSO₄ from the Materials Project"]}, "unpaired_electrons": {"+3": null, "+1": null, "0": 1, "-1": 0}, "capture_of_a_carrier": {"charge_before": 0, "captures": "electron", "zero_phonon_line_eV": 4.19, "relaxation_energy_eV": 1.18, "mean_phonon_energy_meV": 46, "huang_rhys_factor": null, "classical_barrier_to_nonradiative_capture_eV": null, "emission_peak_if_radiative_eV": 3.01, "emission_width_at_300_K_eV": 0.65}}, "structure": {"cell": {"a": 4.853, "c": 9.812}, "sites": [["Ba", "2b", 0, 0, 0], ["Zn", "2c", "1/3", "2/3", 0.25], ["C", "2d", "2/3", "1/3", 0.25], ["O", "6h", 0.3777, 0.1036, 0.25], ["F", "4f", "1/3", "2/3", 0.0456]], "relaxed_in": "r²SCAN", "starting_structure": "a measured one from the Crystallography Open Database"}, "ground_state": {"method": "r²SCAN", "program": "our DFT code", "energy_above_hull_meV_per_atom": 0, "magnetic_order": "none"}, "notes_on_the_results": {"notes": ["Aligned by the mean electrostatic potential, HSE06's valence-band top lies 0.99 eV below r²SCAN's, and its conduction-band bottom 0.40 eV above r²SCAN's, whose gap is 5.76 eV with the supercell's settings. Unless it is said below, a deep level stays put while those edges move, so its depth changes by that edge's shift.", "The formation energies and levels are from single points in our DFT code with r²SCAN, at the same k-point, on the structures that VASP relaxed: the perfect cell's and the defect's at charges of +3, +2, +1, 0 and −1. The elements' energies are our DFT code's too, as the chemical potentials are. The structures, the spins, the orbitals that decide which states count and the relaxation that follows a capture are VASP's. So are r²SCAN's own gap and band edges above, and the energy by which the perfect crystal traps a carrier, which therefore compares only roughly with the energies here.", "The level (+3/+1) takes more than one electron at once (negative U), and there the charge +2 lies 0.29 eV higher.", "At a charge of −1, it has 1 Zn at 2.17 Å, 1 C at 2.86 Å and 3 Ba at 2.89 to 2.95 Å, where F had 1 Zn at 2.01 Å, 3 Ba at 2.84 Å and 1 C at 2.90 Å. At a charge of 0, with one unpaired electron and 76% of the atoms' spin on one S, it has 1 Zn at 2.25 Å, 1 F at 2.69 Å, 1 C at 2.85 Å and 3 Ba at 2.96 to 3.08 Å, where F had 1 Zn at 2.01 Å, 3 Ba at 2.84 Å and 1 C at 2.90 Å. At a charge of +1, it has 1 F at 1.73 Å and 2 Ba at 2.94 to 3.01 Å, where F had 1 Zn at 2.01 Å and 3 Ba at 2.84 Å (of which 1 Ba is now 3.27 Å away and 1 Zn is now 2.33 Å away), and lies 0.4 Å off the site, and one F atom has moved 0.8 Å towards the defect's site. At a charge of +3, it has 1 O at 1.67 Å, 2 F at 1.81 to 1.91 Å and 1 Ba at 2.86 Å, where F had 1 Zn at 2.01 Å and 3 Ba at 2.84 Å (of which 2 Ba are now 3.11 to 3.85 Å away and 1 Zn is now 3.09 Å away), and lies 1.2 Å off the site, and one F atom has moved 1.3 Å towards the defect's site.", "At a charge of 0 the defect can capture an electron from the conduction-band bottom, which frees 4.19 eV. The atoms then move, by 3.1 amu^½ Å in mass-weighted distance, and give 1.18 eV to phonons, so the emission peaks at 3.01 eV. Of that relaxation, 0.53 eV is the correction for the cell's size, mostly for the ions' polarisation beyond it. The motion and its forces are only those within the cell. By the forces that set off that motion, the phonons' mean energy is 46 meV. That makes the band 0.55 eV wide at half its height in the cold, and 0.65 eV at 300 K. The classical barrier to capture and the Huang–Rhys factor are too sensitive to the small forces that were left on the initial structure to be given. Any error in HSE06's gap passes into these energies. Stiff modes rule the phonons' mean energy, so a Huang–Rhys factor made from it would be a lower bound. The electron is taken from its band's edge, though by this method it first traps itself in this crystal, by 1.49 eV, which would lower the zero-phonon line by as much. In our tests in GaN, this method's emission peaks were 0.15 to 0.9 eV too low.", "F₂ and O₂ are taken as no richer than at 1000 K and 1 bar, and all else is at 0 K. With the Fermi level near enough to the valence-band top, or less than 1.30 eV below the conduction-band bottom, its energy is below zero, so it would form until it had pushed the Fermi level back.", "The size correction reaches 2.0 eV, so the energy at a charge of +3 is less sure. No charge more positive than +3 was calculated, though it may reach one, so a level may be missing, and the formation energy too high. Only the nearest neighbours are listed, so longer bonds may be left out. HSE06 often makes so wide a gap too narrow, by a few tenths of an eV or, in the widest, by over 2 eV, so levels may lie further from one edge or both than is given, and one just inside the true gap may be missed. The edges' error also passes into the formation energies of charged states, and of those with a shallow or localised carrier.", "With two or more holes, this defect may have a lower structure than the search found, since the atoms around it can then bond or move in more ways than were tried. So the values that this is likeliest to change aren't given, and the others are for the structures that were found."]}, "run_times": {"this_property": ["Our DFT code, r²SCAN single point, 7 runs: from 8 s (16 atoms, 75 k-points) to 77 s (64 atoms, 1 k-point, spin-polarised, charged cell) on 4 vCPUs, summing to 4.9 min.", "Our DFT code, HSE06 single point with band energies (16 atoms, 32 k-points, bands at 1 k-point): 26 s on 16 vCPUs (AMD EPYC).", "Our DFT code, r²SCAN single point with band energies (16 atoms, 108 k-points, bands at 4 k-points): 12 s on 4 vCPUs (AMD EPYC).", "Our DFT code, r²SCAN DFPT Γ-point phonons, permittivity and Born charges with their ground state (16 atoms, 75 k-points, further k-points of its own for the field's response): 21 s on 16 vCPUs (AMD EPYC).", "pydefect, finite-size charge corrections, 20 runs: 2 to 3 s each on 4 vCPUs, summing to 51 s.", "Its runs, timed or not, include those on the perfect crystal, and any on an element, but not those behind its hull of competing phases."]}}